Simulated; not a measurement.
{"formula": "SrCuGa2Si", "space_group": "Imm2", "property": "plasma frequency and Fermi velocity", "method": {"name": "r²SCAN", "program": "The DFT code and BoltzTraP2 26.3.1", "known_error": "In our tests on 28 metals, its plasma frequencies missed the measured ones by 13% in the median and were mostly too high, most of all in the magnets Fe and FeSn, at 1.7 and 2.6 times the measured."}, "notes": ["BoltzTraP2 interpolated the bands from 363 irreducible k-points. The sums over the Fermi surface are at 300 K, without spin–orbit coupling. The plasma frequency is Drude's, unscreened. All electrons are taken to have one mean free path λ, which isn't calculated. Correlations that make electrons heavier are left out."], "values": {"plasma_frequency_eV": 4.6, "rms_fermi_velocity_1e5_m_per_s": 8.39, "resistivity_times_mean_free_path_1e-16_ohm_m2": 20.4, "lowest_plasma_frequency_eV": 3.23, "highest_plasma_frequency_eV": 5.39, "resistivity_times_mean_free_path_along_best_axis_1e-16_ohm_m2": 14.9, "resistivity_times_mean_free_path_along_worst_axis_1e-16_ohm_m2": 34.4}, "structure": {"cell": {"a": 4.182, "b": 4.258, "c": 10.597}, "sites": [["Sr", "2a", 0, 0, 0], ["Cu", "2b", 0, 0.5, 0.2589], ["Ga", "2a", 0, 0, 0.6185], ["Ga", "2b", 0, 0.5, 0.7492], ["Si", "2a", 0, 0, 0.3813]], "relaxed_in": "r²SCAN", "starting_structure": "a calculated one from the Alexandria database"}, "ground_state": {"method": "r²SCAN", "program": "dft", "energy_above_hull_meV_per_atom": 41, "magnetic_order": "none"}, "notes_on_the_results": {"notes": ["The plasma frequency is 5.39 eV along a, 4.89 along b and 3.23 along c, with a root mean square of 4.60. On their own k-mesh, these sums have 0.22 states per eV and atom at the Fermi level.", "The resistivity times λ is 14.9 × 10⁻¹⁶ Ω m² along a, 19.7 along b and 34.4 along c, with a harmonic mean of 20.4."]}, "run_times": {"this_property": ["r²SCAN single point with band energies, 3 runs (5 atoms, 480 k-points): from 22 s (bands at 152 k-points) to 29 s (bands at 320 k-points) on 4 vCPUs (AMD EPYC), summing to 77 s.", "BoltzTraP2, band interpolation and Boltzmann transport, 2 runs (5 atoms, 2 bands): 5 s (152 irreducible k-points) and 7 s (363 irreducible k-points) on 4 vCPUs (AMD EPYC).", "Together these used 5.9 vCPU-minutes."]}}